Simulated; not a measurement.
{"material": "perovskite SrZrO₃, as a (001) film at −1% biaxial strain", "wanted": "its permittivity, soft modes and gap, as a capacitor's dielectric", "series": ["perovskite SrMO₃, as a (001) film at −1% biaxial strain: M changes", "perovskite SrZrO₃, as a (001) film under biaxial strain: the strain changes", "perovskite AZrO₃, as a (001) film at −1% biaxial strain: A changes"], "method": "Plane-wave PAW DFT in VASP 6.6.1 (a patched build, r10 and r13), at 0 K and without spin, in a neutral periodic cell, Sr₄Zr₄O₁₂. It has a cutoff of 600 eV, mostly the GW potentials, a correction for Pulay stress, and 16 k-points, moved a quarter of a step off Γ. The learned potential PET-MAD searched for distortions from 34 shaken starts, in 2 orientations, and PBEsol relaxed its lowest 2 minima and went on from the lowest. Each functional relaxed the atoms and the lattice itself, and went on downhill wherever a vibration at Γ was unstable, alone or with a strain, whose stiffness was taken from the learned potential. So only distortions with this cell's period were tried. The film is a bulk cell with no surfaces, which can stretch and shear out of its plane. Its strain is counted from the stress-free cell's lattice in the same functional, made cubic at its own volume, and is positive in tension. Force constants are by central differences: along all 57 directions in PBEsol, and along the soft and polar ones (11 in r²SCAN+rVV10 and 11 in the LDA) in the others, with PBEsol's between the rest. Optical permittivities and Born charges are by perturbation theory, which VASP doesn't have for meta-GGAs. So each permittivity that is labelled r²SCAN+rVV10 has that functional's structure and forces, but PBEsol's optical part and Born charges on that structure. For fields of 1 MV/cm, the atoms are relaxed at fixed strain under the field's forces on their zero-field Born charges, with the symmetry that the field leaves. Gaps are on a finer mesh through Γ. A hybrid's is for the r²SCAN+rVV10 structure, as PBEsol's gap there plus the hybrid's change from it on a coarse mesh. The dielectric-dependent hybrid is PBE0 with its share of exact exchange set to 1 over PBEsol's mean optical permittivity there. In PBEsol and the LDA the force constants and the relaxations in a field have a real-space grid twice as fine as the structure's, since the force on Zr is sensitive to it.", "definitions": "Permittivities are relative and at fixed strain, for one domain with classical ions at 0 K, and have no part from moving walls, hopping defects or carriers. a, b and c are the conventional axes of the ideal perovskite structure, as this cell deforms them. Where it shears them, values along a, b and c are along the three perpendicular directions that lie nearest to them. A mean is a third of the trace. A numerical range is for every force constant being 0.1 eV/Å² stiffer or softer, and a permittivity is given as over a value where a direction that carries a dipole is too flat to resolve. The permittivity between two fields is the change in electric displacement over the change in field, each applied to the relaxed cell. An axis's soft mode is the lowest transverse vibration that gives at least a tenth of the ions' permittivity along it, or else the one that gives most. Where several give about a tenth, a slight change in the forces can change which that is. Even with no strain, a film's plane can split equal vibrations, and so their share. A negative frequency is an imaginary one. A polar distortion is one that allows a polarisation which the ions on their ideal sites wouldn't, and may be only a dopant's off-centring. Shifts are from the nearest ideal sites, less the anions' mean shift. Their polarisation has no part from the electrons, and includes that of the atoms that move around a dopant or vacancy, which isn't ferroelectricity. Space groups hold within 0.012 Å, and coordinations are Hoppe's effective ones. A cell's framework is the bonds of the cations on Zr's sites, up to 1.3 times each one's mean length. The cell counts as its phase while it keeps most of the ideal framework's bonds, gains few others, and keeps roughly its shape, so it may be tilted, distorted, or rebuilt around a dopant.", "known_errors": ["Against measurements, where the first method is judged by marks that were set beforehand. In these checks alone, a cell with any polar distortion counts as having a 1/ε of 0, since none of the measured crystals is ferroelectric.", "1/ε of zirconates, hafnates, scandates and like perovskites at room temperature, in r²SCAN+rVV10, PBEsol and the LDA: 22 values are off by a mean 10%, 13% and 11%, or with signs −2.5%, −8% and −2.3% (mark 20%). That passes.", "1/ε between undoped oxides or their axes, in r²SCAN+rVV10, PBEsol and the LDA: 20 changes are off by 23%, 24% and 26% of their mean size (mark 50%); the sign is right in 20, 20 and 20 of 20 (mark 80%). That passes. Scored again afterwards, with each polar cell's own permittivity: 20 changes are off by 24%, 26% and 26% of their mean size; the sign is right in 20, 19 and 20 of 20.", "Anatase's soft mode under strain, with no measurement on strained rutile, in r²SCAN+rVV10, PBEsol and the LDA: 3 changes are off by 113%, 121% and 62% of their mean size (mark 50%); the sign is right in 3, 3 and 3 of 3 (mark 100%). That misses.", "The permittivity in a field has no check against measurements for such oxides.", "Undoped oxides' soft modes at room temperature, in r²SCAN+rVV10, PBEsol and the LDA: 11 values are off by a mean 17%, 27% and 15%, or with signs −14%, −27% and −9% (mark 15%). That misses.", "Lattice constants from rutile to RuO₂, IrO₂ and SnO₂, in r²SCAN+rVV10, PBEsol and the LDA: 6 changes are off by 10%, 17% and 16% of their mean size (mark 20%); the sign is right in 6, 6 and 6 of 6 (mark 100%). That passes.", "Undoped oxides' lattice constants at room temperature, in r²SCAN+rVV10, PBEsol and the LDA: 12 values are off by a mean 0.2%, 0.3% and 1.2%, or with signs −0.2%, −0.3% and −1.2% (mark 0.5%). That passes.", "Undoped oxides' optical permittivity, which for the first method is PBEsol's on its structure, in r²SCAN+rVV10, PBEsol and the LDA: 7 values are off by a mean 15%, 16% and 15%, or with signs 15%, 16% and 15% (mark 10%). That misses.", "Undoped oxides' gaps, mostly optical ones, in HSE06, the dielectric-dependent hybrid, r²SCAN+rVV10, PBEsol and the LDA: 18 values are off by a mean 8%, 6%, 29%, 42% and 40%, or with signs −2.6%, 3.0%, −29%, −42% and −40% (mark 10%); 11 changes are off by 38%, 20%, 38%, 48% and 43% of their mean size (mark 50%); the sign is right in 10, 11, 10, 9 and 10 of 11 (mark 80%). That passes.", "A ferroelectric cell's permittivity is that of one frozen domain. So a dopant or strain that makes it more polar can lower it here, and yet raise it at room temperature, by bringing the Curie point nearer. No such permittivity has a check against measurements.", "A finer k-mesh moved a soft mode's force constant by up to 0.1 eV/Å² in rutile, anatase and SrTiO₃, which is about 3% of a permittivity of 100, and 30% of one of 1,000. Equivalent axes can differ by as much. Four cases were repeated whole on finer meshes, which moved their gaps by under 1%.", "In the first 63 repeats in Quantum ESPRESSO, with other potentials, PBEsol's 1/ε differed by a median 3%. Soft crystals differed more: KTaO₃'s permittivity was about 330 here and 2,500 there, and BaO's 109 and 75.", "The learned potential slightly favours polar forms. Of the first 135 cells that were searched again from another seed, two ended lower, by 1 and 4 meV per formula unit. "], "static_permittivity_normal_to_the_film": {"r²SCAN+rVV10": 36.6, "PBEsol": 39.6, "LDA": 34.6}, "static_permittivity_along_a_b_c": {"r²SCAN+rVV10": [28.9, 31.9, 36.6], "PBEsol": [30.5, 35.1, 39.6], "LDA": [27.4, 31.8, 34.6]}, "mean_static_permittivity": {"r²SCAN+rVV10": 32.5, "PBEsol": 35.1, "LDA": 31.3}, "principal_static_permittivities": {"r²SCAN+rVV10": [28.3, 31.9, 37.2], "PBEsol": [30.1, 35.1, 40.0], "LDA": [27.0, 31.8, 34.9]}, "optical_permittivity_along_a_b_c": {"PBEsol on the r²SCAN+rVV10 structure": [4.67, 4.65, 4.68], "PBEsol": [4.67, 4.65, 4.69], "LDA": [4.67, 4.64, 4.68]}, "normal to the film": {"static_permittivity's_numerical_range": {"r²SCAN+rVV10": [35.7, 37.5], "PBEsol": [38.5, 40.7], "LDA": [33.8, 35.4]}, "permittivity_between_fields_of_±1_MV_per_cm": {"r²SCAN+rVV10": 36.4, "PBEsol": 39.6, "LDA": 34.5}, "polarisation_gained_in_each_field_uC_per_cm2": {"r²SCAN+rVV10": [3.13, 3.13], "PBEsol": [3.42, 3.42], "LDA": [2.97, 2.97]}, "energy_stored_in_each_field_J_per_cm3": {"r²SCAN+rVV10": [1.55, 1.55], "PBEsol": [1.7, 1.7], "LDA": [1.49, 1.49]}}, "soft_mode_along_a_b_c_per_cm": {"r²SCAN+rVV10": [150, 121, 150], "PBEsol": [147, 117, 147], "LDA": [158, 119, 158]}, "its_share_of_the_ions'_permittivity": {"r²SCAN+rVV10": [0.19, 0.19, 0.14], "PBEsol": [0.18, 0.23, 0.14], "LDA": [0.16, 0.19, 0.12]}, "the_cell's_lowest_and_highest_optical_vibration_per_cm": {"PBEsol": [94, 788]}, "gap_eV": {"r²SCAN+rVV10": 4.32, "PBEsol": 3.78, "LDA": 3.82, "HSE06": 5.39, "dielectric-dependent hybrid": 5.81}, "dielectric-dependent_hybrid's_share_of_exact_exchange": 0.214, "space_group": {"r²SCAN+rVV10": "P2_1/m", "PBEsol": "P2_1/m", "LDA": "P2_1/m"}, "a_b_c_A": {"r²SCAN+rVV10": [4.059, 4.059, 4.132], "PBEsol": [4.049, 4.049, 4.121], "LDA": [4.015, 4.015, 4.088]}, "angles_deg": {"r²SCAN+rVV10": [90.0, 90.4, 90.0], "PBEsol": [90.0, 90.5, 90.0], "LDA": [90.0, 90.5, 90.0]}, "volume_per_formula_unit_A3": {"r²SCAN+rVV10": 68.08, "PBEsol": 67.55, "LDA": 65.88}, "mean_polar_shift_of_Zr_along_a_b_c_A": {"r²SCAN+rVV10": [0.0, 0.0, 0.0], "PBEsol": [0.0, 0.0, 0.0], "LDA": [0.0, 0.0, 0.0]}, "mean_angle_at_the_anions_that_join_octahedra_deg": {"r²SCAN+rVV10": 155.2, "PBEsol": 154.6, "LDA": 153.7}, "as_a_film": {"normal_along_a_b_c": [0.0, 0.0, 1.0], "mean_stress_in_the_plane_GPa": {"r²SCAN+rVV10": -3.1, "PBEsol": -3.0, "LDA": -3.2}, "energy_over_the_stress-free_cell_meV_per_formula_unit": {"r²SCAN+rVV10": 13.1, "PBEsol": 12.3, "LDA": 12.6}}, "what_explains_them_in_r²SCAN+rVV10": {"by_element": {"Sr": {"mean_bond_A": 2.652, "shortest_bond_A": 2.485, "coordination": 7.7, "largest_shift_A": 0.19, "mean_PBEsol_born_charge_along_a_b_c_e": [2.5, 2.44, 2.54]}, "Zr": {"mean_bond_A": 2.09, "shortest_bond_A": 2.081, "coordination": 6.0, "largest_shift_A": 0.0, "mean_PBEsol_born_charge_along_a_b_c_e": [5.97, 5.97, 5.87]}, "O": {"largest_shift_A": 0.47, "mean_PBEsol_born_charge_along_a_b_c_e": [-2.82, -2.8, -2.8]}}, "framework's_bonds": {"ideal": 24, "lost": 0, "new": 0}, "valence_edge": {"over_the_mean_potential_at_the_oxygen_cores_eV": 121.47, "elements'_shares": {"O": 0.95}}, "conduction_edge": {"over_the_mean_potential_at_the_oxygen_cores_eV": 125.79, "elements'_shares": {"Zr": 0.84, "Sr": 0.09, "O": 0.07}}}, "changes": {"from": "perovskite SrZrO₃, as a (001) film at 0% biaxial strain", "1000 over the static permittivity normal to the film": {"r²SCAN+rVV10": -2.5, "PBEsol": -2.6, "LDA": -2.4, "methods_agree_on_the_sign": "yes"}, "1000 over the mean static permittivity": {"r²SCAN+rVV10": 1.9, "PBEsol": 1.8, "LDA": 2.1, "methods_agree_on_the_sign": "yes"}, "the permittivity between fields of ±1 MV/cm normal to the film": {"r²SCAN+rVV10": 2.7, "PBEsol": 3.6, "LDA": 2.5, "methods_agree_on_the_sign": "yes"}, "the gap, in eV": {"r²SCAN+rVV10": 0.03, "PBEsol": 0.02, "LDA": 0.02, "HSE06": 0.04, "dielectric-dependent hybrid": 0.04, "methods_agree_on_the_sign": "too close to tell"}}, "r²SCAN+rVV10_structure": {"cell_A": [[4.033, 0.0, 4.132], [-4.085, 0.0, 4.132], [0.0, -8.118, 0.0]], "fractional_positions": {"Sr": "0.0075 0.9695 0.5000; 0.9925 0.0305 0.0000; 0.4938 0.4687 0.5000; 0.5062 0.5313 0.0000", "Zr": "0.0000 0.5000 0.7500; 0.0000 0.5000 0.2500; 0.5000 0.0000 0.7500; 0.5000 0.0000 0.2500", "O": "0.9218 0.5247 0.5000; 0.0782 0.4753 0.0000; 0.2149 0.2151 0.7056; 0.5785 0.0134 0.5000; 0.2149 0.2151 0.2944; 0.4215 0.9866 0.0000; 0.2849 0.7151 0.7122; 0.2849 0.7151 0.2878; 0.7151 0.2849 0.7878; 0.7851 0.7849 0.7944; 0.7151 0.2849 0.2122; 0.7851 0.7849 0.2056"}}, "run_times": ["a search with the learned potential PET-MAD, 2 runs (20 atoms): 65 to 70 s each on 16 vCPUs (AMD EPYC).", "PBEsol relaxation in VASP, 5 runs (20 atoms): 110 to 218 s each on 16 vCPUs (AMD EPYC).", "PBEsol forces on displaced atoms in VASP, 8 runs (20 atoms): 511 to 1,625 s each on 16 vCPUs (AMD EPYC, Intel Xeon).", "r²SCAN+rVV10 relaxation in VASP, 2 runs (20 atoms): 701 to 877 s each on 16 vCPUs (AMD EPYC, Intel Xeon).", "PBEsol permittivity and Born charges by perturbation theory in VASP, 3 runs (20 atoms): 519 to 721 s each on 16 vCPUs (AMD EPYC).", "r²SCAN+rVV10 forces on displaced atoms in VASP, 6 runs (20 atoms): 523 to 919 s each on 16 vCPUs (AMD EPYC, Intel Xeon).", "r²SCAN+rVV10 relaxation under constant forces in VASP (20 atoms): 1,125 s on 16 vCPUs (AMD EPYC).", "r²SCAN+rVV10 levels on a fine mesh in VASP (20 atoms): 320 s on 16 vCPUs (AMD EPYC).", "PBEsol relaxation under constant forces in VASP (20 atoms): 487 s on 16 vCPUs (Intel Xeon).", "PBEsol levels on a fine mesh in VASP, 3 runs (20 atoms): 157 to 226 s each on 16 vCPUs (AMD EPYC).", "LDA relaxation in VASP, 2 runs (20 atoms): 133 to 265 s each on 16 vCPUs (AMD EPYC, Intel Xeon).", "LDA forces on displaced atoms in VASP, 5 runs (20 atoms): 112 to 1,104 s each on 16 vCPUs (AMD EPYC, Intel Xeon).", "LDA permittivity and Born charges by perturbation theory in VASP (20 atoms): 554 s on 16 vCPUs (Intel Xeon).", "LDA relaxation under constant forces in VASP (20 atoms): 215 s on 16 vCPUs (AMD EPYC).", "LDA levels on a fine mesh in VASP (20 atoms): 161 s on 16 vCPUs (Intel Xeon).", "HSE06 single point in VASP, 2 runs (20 atoms): 420 to 479 s each on 32 vCPUs (AMD EPYC).", "dielectric-dependent hybrid single point in VASP (20 atoms): 474 s on 32 vCPUs (AMD EPYC)."]}